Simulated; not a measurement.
{"formula": "Sr2Ag2NpS5", "space_group": "C2/m", "property": "altermagnetism and spin splitting", "method": {"name": "r²SCAN", "program": "dft", "known_error": "Its classing of a given order agreed with a second analysis for all 137 antiferromagnets in our tests, so it is as sure as the calculated order and structure."}, "notes": ["These values belong to the calculated collinear order, which may well not be the real one, and another order would have others.", "The values leave out spin–orbit coupling.", "The remaining notes are on the crystal's structure and ground state.", "A partly filled 5f shell has several states in r²SCAN, and a calculation can end in one that is up to 0.1 eV per atom above the lowest, with another gap and another ranking of the magnetic orders.", "The moments on neptunium are the spins alone, without the orbital moment, which opposes the spin and is usually as large or larger. The real moments on neptunium, and their order, may be quite different, or they may vanish.", "r²SCAN puts the filled 5f levels of neptunium too high and the empty ones too low, so the real gap may be much wider than r²SCAN's.", "r²SCAN can choose the wrong magnetic order, or give one to a crystal that really has none."], "caution": "The crystal's structure or ground state is in some doubt; see the notes after the results.", "values": {"is_altermagnet": false, "largest_spin_moment_within_a_sphere_μB": 2.98}, "structure": {"cell": {"a": 13.59, "b": 4.064, "c": 9.982, "beta": 120.72}, "sites": [["Ag", "4i", 0.407, 0, 0.6629], ["Sr", "4i", 0.1616, 0, 0.7298], ["Np", "2a", 0, 0, 0], ["S", "2d", 0, 0.5, 0.5], ["S", "4i", 0.1808, 0, 0.2871], ["S", "4i", 0.3901, 0, 0.063]], "relaxed_in": "r²SCAN", "starting_structure": "a calculated one, made by putting other elements into a structure from the Materials Project or the Crystallography Open Database and relaxing it with the learned potential PET-OMat"}, "ground_state": {"method": "r²SCAN", "program": "dft", "energy_above_hull_meV_per_atom": 0, "magnetic_order": "antiferromagnetic", "kind_of_order_is_decided_in_this_method": false}, "notes_on_the_results": {"notes": ["In the calculated order, spins are parallel out to 4.06 Å, and opposed in all of the Np–Np pairs at 7.09 Å and in none at 8.13 Å. The real crystal's pattern can be another.", "It isn't an altermagnet, since a translation takes one spin's atoms to the other's, which makes the two spins' bands the same at every k-point. None of the orders that were searched is one.", "The remaining notes are on the crystal's structure and ground state.", "The magnetic order is undecided, since the lowest states are too close to rank with confidence.", "The gap depends on the order: in r²SCAN and on the same k-points, another state, with a net moment of 3.0 μB per formula unit, has a gap that is 0.08 eV narrower."]}}